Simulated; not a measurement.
{"formula": "ZnTa2O6", "space_group": "P4_2/mnm", "property": "point defect", "of": {"defect": "interstitial Ta"}, "method": {"name": "HSE06 supercell at one k-point, with the atoms held where r²SCAN left them after a search in PBEsol, and corrected for its size", "program": "VASP 6.6.1, with our DFT code for the band gap and the permittivities, and pydefect 0.10.1 for the correction", "known_error": "This sort of defect wasn't checked systematically, but donors' levels deeper than 0.1 eV were 0.3 eV from measured ones on average, and anion vacancies' 0.5 eV."}, "notes": ["Charges from +5 to −3 were calculated, in a supercell of 72 atoms whose images lie 9.5 Å apart. There, at one mean-value k-point, away from Γ, VASP relaxed 25 defect structures with PBEsol, and then, with r²SCAN, the best at each charge that the defect held. A relaxation stops, often at its first step in the second functional, once it is predicted to gain under 4 meV more in the first or 8 meV in the second, and that gain is counted. One that runs out of steps may have up to 50 meV left. The size correction (after Kumagai and Oba) uses a static permittivity of 38 to 40 by axis.", "Each charge's spin was chosen in PBEsol, at a k-point that splits degenerate levels, so a higher one may be the true one. Only its likeliest places were calculated, so a lower one may have been missed. Only the nearest neighbours are listed, so longer bonds may be left out.", "In such a compound of Ta, HSE06's gap may be too wide as well as too narrow, and the levels' depths err with it.", "The remaining notes are on the crystal's structure and ground state.", "In a wide-gap oxide of Ti, V, Nb, Ta, Mo or W, the gap in r²SCAN is typically 0 to 15% below the measured edge of absorption, by our tests."], "caution": "Some of these results are doubtful; see the notes after them.", "values": {"host_band_gap_eV": 4.47, "stable_charges": null, "transition_levels": [{"charges": "+5/+1", "above_valence_band_eV": 3.61, "below_conduction_band_eV": 0.86}, {"charges": "+1/0", "above_valence_band_eV": 3.85, "below_conduction_band_eV": 0.62}, {"charges": "0/-3", "above_valence_band_eV": null, "below_conduction_band_eV": null}]}, "structure": {"cell": {"a": 4.739, "c": 9.188}, "sites": [["Zn", "2a", 0, 0, 0], ["Ta", "4e", 0, 0, 0.332], ["O", "4f", 0.3109, 0.3109, 0], ["O", "8j", 0.2957, 0.2957, 0.323]], "relaxed_in": "r²SCAN", "starting_structure": "a calculated one from the Materials Cloud three-dimensional crystals database, as copied in the data set Massive Atomic Diversity"}, "ground_state": {"method": "r²SCAN", "program": "our DFT code", "energy_above_hull_meV_per_atom": 7, "magnetic_order": "none"}, "notes_on_the_results": {"notes": ["VASP then ran HSE06 on ten of the defect's structures and on the perfect cell, with the atoms held. Those are the states that were stable in r²SCAN or might become so, and the hybrid hasn't tested any other charge. The valence-band top is the perfect cell's highest level, moved by r²SCAN's step from its k-point to the true top, and the gap of 4.5 eV is HSE06's by our DFT code. These values leave out spin–orbit coupling, which narrows the ground state's gap by 0.02 eV.", "The study in r²SCAN has these doubts. At a charge of +4 the electron is loosely trapped. In our tests such ones came out up to 1.1 eV deeper than in HSE06, so that charge's energy and levels aren't settled. At a charge of −3, but for the move of the conduction-band bottom to HSE06's, electrons are bound hardly more deeply than in the perfect crystal, if at all, and may lie on the host. So that charge isn't counted. Whether a charge more negative than +4 is stable isn't known, since that turns on an energy that this method can't give. The hybrid ran only on its structures, so a level beside a charge of −3 isn't settled here either.", "As the Fermi level rises through the gap, the defect's charge seems to go from +5 to +1, then 0, then −3. (+5/+1) lies 3.61 eV above the valence-band top and 0.86 eV below the conduction-band bottom. It takes more than one electron at once (negative U), and there the charge +4 lies 0.15 eV higher, +3 lies 0.06 eV higher and +2 lies 0.13 eV higher. (+1/0) lies 3.85 eV above the valence-band top and 0.62 eV below the conduction-band bottom. (0/−3) isn't settled, and came out 4.00 eV above the valence-band top and 0.47 eV below the conduction-band bottom. It takes more than one electron at once, but there the charge −1 lies 0.01 eV higher and −2 lies 0.08 eV higher, so near that a negative U isn't shown.", "Counting from the valence-band top, the study from r²SCAN's energies, in the same gap, has (+5/+4) at 3.54 eV; (+4/+1) unsettled at 3.60 eV; (+1/0) at 3.72 eV; (0/−1) at 3.85 eV; (−1/−3) at 3.95 eV. That study's energy at a charge of +4 isn't plain r²SCAN's, whose self-interaction tends to spread a carrier. The trapped electron's energy is taken from its orbital, as calculated in the same structure without that carrier. Not all of that study's levels are settled.", "At a charge of +1, it has 6 O at 2.06 to 2.16 Å. At a charge of +5, it has 6 O at 1.92 to 2.03 Å. At a charge of 0, with one unpaired electron and 76% of the atoms' spin on three Ta, it has 6 O at 2.10 to 2.18 Å. At a charge of −3, it has 6 O at 2.17 Å.", "With self-interaction taken out, the study in r²SCAN traps an electron 0.93 eV from the conduction-band bottom, at a charge of +4. Methods can differ by half an eV or more on such a carrier, even on one structure.", "Where Ta has a partly filled d or f shell, its levels are less sure, since its structures and spins are r²SCAN's, and a hybrid too can misplace such a shell. At a charge of +5 the correction for the cell's size is 2.1 eV. It takes the charge as a point, and hasn't been tested here at so high a charge, so what rests on that state is less sure than usual.", "The remaining notes are on the crystal's structure and ground state.", "The crystal lies 7 meV per atom above another structure of this formula, a measured one (COD 2002311) in space group Pbcn."]}, "run_times": {"this_property": ["Our DFT code, r²SCAN single point (18 atoms, 75 k-points): 10 s on 4 vCPUs (AMD EPYC).", "Our DFT code, HSE06 single point with band energies (18 atoms, 32 k-points, bands at 1 k-point): 25 s on 16 vCPUs (AMD EPYC).", "Our DFT code, r²SCAN single point with band energies (18 atoms, 108 k-points, bands at 4 k-points): 9 s on 4 vCPUs (AMD EPYC).", "Our DFT code, r²SCAN DFPT Γ-point phonons, permittivity and Born charges with their ground state (18 atoms, 75 k-points, further k-points of its own for the field's response): 22 s on 16 vCPUs (AMD EPYC).", "pydefect, finite-size charge corrections, 47 runs: 2 to 6 s each on 4 vCPUs, summing to 2.2 min.", "Its runs, timed or not, include those on the perfect crystal, and the semilocal search for the defect's structures."]}}